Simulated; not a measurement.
{"formula": "V3AsTe3", "space_group": "P6_3/m", "property": "Bader charges", "method": {"name": "r²SCAN, with Bader's analysis of the density", "program": "our DFT code", "known_error": "In our tests on over 100 crystals, our DFT code's and VASP's mean charges of an element differed by 0.01 e in the median, and by about 0.3 e at most, in perchlorates, where our DFT code's match a calculation with all the electrons."}, "notes": ["A Bader charge is not an oxidation state: in a salt it's usually smaller, and in an alloy it also counts how the atoms share the space.", "Our own script averages the atoms' charges, and gives any maximum of the density on a bond between two like atoms of a non-metal or metalloid to those atoms.", "The values leave out spin–orbit coupling.", "The remaining notes are on the crystal's structure and ground state.", "r²SCAN can choose the wrong magnetic order, or give one to a crystal that really has none."], "caution": "The crystal's structure or ground state is in some doubt; see the notes after the results.", "values": {"mean_charges_e": {"V": 1.13, "As": -1.19, "Te": -0.74}, "mean_basin_volumes_Å3": {"V": 11.3, "As": 22.8, "Te": 35.3}}, "structure": {"cell": {"a": 10.205, "c": 3.775}, "sites": [["V", "6h", 0.5073, 0.1584, 0.25], ["As", "2c", "1/3", "2/3", 0.25], ["Te", "6h", 0.3436, 0.3097, 0.25]], "relaxed_in": "r²SCAN", "starting_structure": "a calculated one, made by putting other elements into a structure from the Materials Project or the Crystallography Open Database and relaxing it with the learned potential PET-OMat"}, "ground_state": {"method": "r²SCAN", "program": "our DFT code", "energy_above_hull_meV_per_atom": 38, "magnetic_order": "antiferromagnetic"}, "notes_on_the_results": {"notes": ["The basins leave out 4% of the cell, where the density is under 0.001 electrons per bohr³.", "The remaining notes are on the crystal's structure and ground state.", "Without a U, the gap in r²SCAN of a compound with moments on an open d shell can be several times too narrow."]}, "run_times": {"this_property": ["Our DFT code, r²SCAN single point with Bader charges (14 atoms, 350 k-points, spin-polarised): 91 s on 16 vCPUs (AMD EPYC)."]}}